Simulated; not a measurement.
{"material": "amorphous SiO₂/largely crystalline HfO₂ with an oxide layer of 50% W and 50% Zr, at 10.9×10¹⁴ cations/cm²", "family": "thinner and thicker dipole layers between amorphous silica and largely crystalline hafnia", "design": {"dopant": "Zr", "codopant": "W", "share": 50, "cations": 12}, "added_cations_1e14_per_cm2": {"W": 5.44, "Zr": 5.44}, "method": "Learned potentials made this structure. NEP89 quenched the two films, and PET-MAD relaxed them, and then, with every mass set to 25 u, melted the middle of the stack at 5000 K, held it at 3200 K for 4.5 ps, cooled it to 1400 K in 9 ps and then to 100 K, and relaxed it. r²SCAN at 500 eV (PAW, Γ point, dipole correction) then relaxed it for up to 12 steps, towards 0.12 eV/Å. Atoms tagged 0 stayed where the potentials put them, and those tagged 2 moved as one body. The undoped stacks' and crystalline oxides' values were calculated beforehand in the DFT code, with the same PAW files. A threshold shift is the vacuum step of a blank, which is the same stack with a layer of HfO₂, less this stack's. The blank's layer has as many cations as this one. What HSE06 adds to the blank is taken from a blank with eight. No cell was tested for whether bonds still join the silica to the hafnia.", "check_against_measurements": "At this dose the method failed its check. With La, Al and Y, mean shifts from the blank were 0.37 V off, where predicting no shift gives 0.29, though the three came out in the measured order. From the stack with no layer, which wasn't the check's zero, they were 0.20 V off. The measured values were interpolated or scaled from other doses, and the other elements and quantities are unchecked at this one. No measured shift was compared for W. No measured shift was compared for Zr.", "limits": "There is no silicon channel, gate metal or fixed charge, and the layer was put at the interface by hand. The potentials have no explicit long-range electrostatics. PET-MAD's energies favour large dipoles more than r²SCAN's do, so it probably exaggerates differences between layers. The slab's free faces can set its gap. The melt's height is fixed by an assumed volume for each oxide, which the added thickness mostly repeats.", "note": "This is one small glass. Its step scatters from glass to glass by 0.6 to 1.2 V, depending on the layer, so only the mean of many is a prediction. A state's shares are as the DFT code divides it among the atoms, and another division would give other shares.", "zero_of_the_shifts": "The blank only adds HfO₂ to HfO₂, which should shift nothing, yet its vacuum step lies 0.41 ± 0.05 V from that of the stack with no layer, for an unknown cause. So the zero of these shifts is unsure by about that much, and those from the blank were mostly more negative than the measured ones. This layer's mean shift is negative from the blank and positive from the stack with no layer, so the calculation doesn't show which way it moves a threshold.", "threshold_shift_of_all_cells_V": {"mean": -0.16, "standard_error": 0.068, "cells": 128, "mean_from_the_stack_with_no_layer": 0.25}, "r2SCAN": {"vacuum_step_hafnia_less_silica_eV": -3.461, "slab_gap_eV": 1.931, "highest_filled_state_shares": {"O": 0.95, "Si": 0.05, "Hf": 0.0, "W": 0.0, "Zr": 0.0}, "lowest_empty_state_shares": {"O": 0.39, "Si": 0.0, "Hf": 0.03, "W": 0.49, "Zr": 0.09}, "threshold_shift_V": 1.591, "largest_force_left_eV_per_angstrom": 0.119, "dopants": {"W": {"effective_coordination_number": 4.45, "oxygen_bond_angstrom": 1.829, "share_of_its_oxygens_on_Si": 0.07, "share_of_its_oxygens_on_Hf": 0.32}, "Zr": {"effective_coordination_number": 4.98, "oxygen_bond_angstrom": 2.062, "share_of_its_oxygens_on_Si": 0.21, "share_of_its_oxygens_on_Hf": 0.25}}, "Si_O_Si_bridges": 45, "oxygens_on_one_Si": 7, "O_O_bonds": 0}, "structure_from_the_learned_potentials": {"cell_angstrom": [10.5, 10.5, 32.0], "elements": "O Si Si O Si Si O O O O O O O O Si Si O Si O O Si O Si O O O O O O O O O Si Si Si Si O Si O O O O O O O O O Si Si Si O O Si O Si Si Si O O Si O Si O O O O O O O O Si O O O O Hf O Hf Hf O O Hf O O Hf O O O O O O O O O Hf O O O O Hf Hf O Hf Hf Hf O O Hf O Hf O O Hf Hf Hf O Hf O Hf Hf O Hf O O O O O O O O O O O O Hf O O Hf O O Hf Hf O O W Zr W O O O O O W O O Zr O O O O O W O Zr O O W Zr O Zr O O O O O O O O O O O O W O Zr O", "tags": "001111010100100111101010100001111000001110011111100001000101111000001001212112212111211222221112121212211222212222211212111111122121111222211212111111111111111111111111111111111111111111", "positions_angstrom": [[3.792, 8.636, 7.801], [7.759, 6.128, 6.068], [9.408, 1.11, 9.506], [4.575, 6.624, 12.337], [10.401, 8.766, 9.001], [2.001, 9.511, 11.097], [2.529, 9.743, 5.872], [3.963, 5.294, 9.976], [0.84, 8.974, 7.675], [9.63, 7.351, 9.112], [9.82, 1.981, 8.203], [0.315, 0.647, 6.183], [0.852, 8.766, 10.293], [5.934, 2.507, 5.777], [5.158, 8.145, 8.542], [5.576, 0.511, 12.095], [7.996, 3.575, 12.036], [3.222, 1.165, 9.187], [5.82, 0.498, 10.515], [5.305, 6.587, 8.16], [0.642, 1.309, 12.125], [7.894, 6.068, 7.679], [4.77, 5.285, 11.35], [7.062, 10.428, 5.732], [6.285, 3.166, 9.898], [6.581, 5.103, 5.62], [7.075, 1.338, 7.93], [5.059, 8.904, 5.494], [7.426, 7.683, 5.659], [5.1, 8.174, 10.167], [2.904, 8.334, 11.705], [5.178, 9.434, 12.482], [7.393, 4.115, 10.653], [0.003, 4.905, 6.207], [1.467, 10.311, 6.956], [2.9, 5.617, 6.001], [6.392, 8.9, 7.799], [5.436, 4.038, 6.085], [3.862, 4.163, 12.209], [0.064, 9.759, 17.949], [8.008, 1.505, 10.132], [0.161, 3.307, 6.053], [8.515, 2.015, 5.881], [6.344, 5.286, 11.167], [1.371, 10.362, 12.32], [0.115, 1.381, 10.596], [3.035, 2.491, 10.176], [4.918, 2.954, 15.899], [6.35, 1.573, 9.372], [7.073, 1.446, 6.311], [10.377, 5.223, 7.806], [4.625, 1.343, 8.509], [3.629, 8.592, 6.165], [8.585, 4.876, 9.821], [6.535, 8.962, 6.16], [9.963, 1.967, 6.583], [4.356, 5.309, 8.425], [1.787, 2.45, 12.443], [9.2, 5.596, 5.486], [3.256, 2.605, 11.772], [2.998, 10.413, 10.219], [4.493, 8.212, 11.672], [9.401, 10.023, 9.091], [1.372, 5.433, 5.533], [4.016, 4.548, 5.414], [2.956, 5.472, 7.626], [5.168, 4.098, 7.7], [2.117, 0.875, 8.03], [9.93, 1.4, 13.156], [3.246, 7.139, 5.593], [9.157, 5.873, 8.658], [6.798, 1.019, 12.995], [4.21, 7.45, 26.586], [8.908, 9.677, 20.782], [0.712, 10.264, 26.541], [6.063, 0.129, 22.523], [4.48, 9.232, 22.919], [0.712, 3.644, 25.051], [4.212, 8.896, 25.064], [9.372, 1.586, 20.899], [5.964, 5.059, 24.57], [2.417, 5.138, 22.461], [5.972, 6.877, 20.907], [5.928, 9.445, 20.771], [4.211, 3.643, 25.054], [0.966, 1.067, 22.18], [1.83, 6.266, 20.775], [5.964, 10.309, 24.58], [0.711, 5.009, 26.526], [7.71, 10.263, 26.541], [7.714, 5.01, 26.526], [2.462, 5.058, 24.57], [7.738, 3.979, 22.903], [3.496, 2.924, 16.63], [2.578, 10.378, 22.41], [7.709, 2.206, 26.582], [7.701, 6.489, 22.631], [7.709, 7.45, 26.585], [1.028, 2.298, 19.187], [5.961, 6.306, 26.156], [7.69, 7.969, 21.069], [4.21, 2.204, 26.584], [0.712, 8.897, 25.067], [0.525, 2.755, 21.02], [7.759, 2.818, 21.154], [2.462, 2.529, 24.769], [9.462, 7.783, 24.775], [7.712, 8.897, 25.065], [9.46, 10.309, 24.585], [5.939, 5.445, 22.454], [5.961, 7.782, 24.773], [2.461, 10.31, 24.582], [9.461, 6.304, 26.156], [9.46, 1.062, 26.165], [2.461, 6.305, 26.156], [0.372, 9.078, 22.808], [9.405, 5.369, 22.532], [0.712, 2.206, 26.581], [9.426, 0.166, 22.431], [5.961, 1.058, 26.163], [9.567, 7.009, 21.11], [4.334, 8.05, 21.145], [9.009, 4.147, 16.924], [4.105, 1.224, 22.441], [0.707, 3.864, 22.883], [6.893, 0.327, 18.317], [7.728, 1.313, 22.747], [9.461, 2.53, 24.771], [4.216, 10.262, 26.538], [3.546, 4.992, 18.707], [4.213, 5.009, 26.527], [4.198, 3.955, 22.939], [2.482, 8.376, 22.01], [7.926, 8.184, 19.044], [2.513, 3.251, 18.287], [9.462, 5.058, 24.569], [5.96, 2.53, 24.77], [7.71, 3.645, 25.052], [2.462, 7.784, 24.774], [2.514, 3.647, 20.946], [4.386, 2.822, 21.196], [2.461, 1.06, 26.164], [7.641, 9.209, 22.873], [0.712, 7.45, 26.585], [0.346, 0.738, 16.59], [1.414, 8.103, 15.355], [4.114, 6.458, 17.867], [4.082, 6.399, 22.408], [0.896, 8.698, 19.986], [5.742, 9.048, 15.442], [2.019, 0.658, 17.32], [3.041, 9.639, 15.034], [4.525, 10.166, 15.827], [0.291, 9.97, 15.309], [2.231, 7.97, 17.15], [5.227, 0.38, 19.308], [5.092, 1.36, 15.39], [3.306, 10.07, 20.316], [0.16, 6.397, 15.558], [1.818, 4.493, 14.569], [4.242, 9.986, 17.645], [7.944, 2.8, 17.234], [4.921, 4.014, 14.705], [8.67, 9.926, 18.802], [0.476, 2.314, 15.808], [3.915, 6.162, 16.081], [0.29, 4.572, 15.583], [3.523, 5.438, 14.19], [7.765, 2.875, 19.059], [2.154, 9.423, 18.573], [4.292, 1.523, 12.379], [4.063, 2.096, 19.286], [5.795, 6.382, 18.014], [9.569, 4.014, 14.412], [0.72, 6.398, 22.978], [7.859, 2.118, 15.504], [1.154, 4.368, 17.236], [9.454, 4.132, 20.942], [2.404, 7.106, 14.086], [6.069, 1.508, 20.879], [6.111, 3.238, 16.996], [5.97, 4.068, 20.988], [0.817, 7.627, 21.447], [3.708, 7.803, 19.166], [8.252, 2.311, 13.494], [9.213, 1.25, 17.471]]}, "structure_after_r2SCAN": {"cell_angstrom": [10.5, 10.5, 32.0], "elements": "O Si Si O Si Si O O O O O O O O Si Si O Si O O Si O Si O O O O O O O O O Si Si Si Si O Si O O O O O O O O O Si Si Si O O Si O Si Si Si O O Si O Si O O O O O O O O Si O O O O Hf O Hf Hf O O Hf O O Hf O O O O O O O O O Hf O O O O Hf Hf O Hf Hf Hf O O Hf O Hf O O Hf Hf Hf O Hf O Hf Hf O Hf O O O O O O O O O O O O Hf O O Hf O O Hf Hf O O W Zr W O O O O O W O O Zr O O O O O W O Zr O O W Zr O Zr O O O O O O O O O O O O W O Zr O", "tags": "001111010100100111101010100001111000001110011111100001000101111000001001212112212111211222221112121212211222212222211212111111122121111222211212111111111111111111111111111111111111111111", "positions_angstrom": [[3.792, 8.636, 7.801], [7.759, 6.128, 6.068], [9.397, 1.11, 9.5], [4.545, 6.613, 12.345], [10.404, 8.762, 8.997], [1.995, 9.511, 11.098], [2.529, 9.743, 5.872], [3.973, 5.288, 9.984], [0.84, 8.974, 7.675], [9.628, 7.35, 9.121], [9.82, 1.981, 8.203], [0.315, 0.647, 6.183], [0.856, 8.757, 10.294], [5.934, 2.507, 5.777], [5.158, 8.145, 8.542], [5.566, 0.494, 12.091], [8.0, 3.543, 12.045], [3.219, 1.16, 9.179], [5.825, 0.49, 10.519], [5.305, 6.587, 8.16], [0.627, 1.297, 12.123], [7.894, 6.068, 7.679], [4.765, 5.274, 11.358], [7.062, 10.428, 5.732], [6.263, 3.158, 9.919], [6.581, 5.103, 5.62], [7.075, 1.338, 7.93], [5.059, 8.904, 5.494], [7.426, 7.683, 5.659], [5.1, 8.17, 10.174], [2.906, 8.346, 11.726], [5.181, 9.418, 12.5], [7.39, 4.1, 10.656], [0.003, 4.905, 6.207], [1.467, 10.311, 6.956], [2.9, 5.617, 6.001], [6.392, 8.9, 7.799], [5.436, 4.038, 6.085], [3.841, 4.146, 12.212], [-0.083, 9.602, 17.913], [8.0, 1.514, 10.133], [0.161, 3.307, 6.053], [8.515, 2.015, 5.881], [6.342, 5.252, 11.233], [1.348, 10.347, 12.329], [0.097, 1.382, 10.606], [3.033, 2.487, 10.173], [4.778, 2.936, 15.967], [6.329, 1.572, 9.359], [7.073, 1.446, 6.311], [10.377, 5.223, 7.806], [4.625, 1.343, 8.509], [3.629, 8.592, 6.165], [8.572, 4.882, 9.833], [6.535, 8.962, 6.16], [9.963, 1.967, 6.583], [4.356, 5.309, 8.425], [1.784, 2.427, 12.445], [9.2, 5.596, 5.486], [3.248, 2.582, 11.763], [2.993, 10.421, 10.232], [4.491, 8.207, 11.667], [9.404, 10.02, 9.108], [1.372, 5.433, 5.533], [4.016, 4.548, 5.414], [2.956, 5.472, 7.626], [5.168, 4.098, 7.7], [2.117, 0.875, 8.03], [9.925, 1.408, 13.18], [3.246, 7.139, 5.593], [9.157, 5.873, 8.658], [6.773, 1.004, 13.026], [4.008, 7.496, 26.665], [8.611, 9.757, 20.804], [0.511, 10.31, 26.62], [5.872, 0.142, 22.592], [4.284, 9.261, 22.994], [0.51, 3.69, 25.13], [4.011, 8.942, 25.143], [9.218, 1.634, 21.031], [5.762, 5.105, 24.649], [2.226, 5.176, 22.545], [5.752, 6.893, 20.981], [5.712, 9.448, 20.828], [4.01, 3.689, 25.132], [0.799, 1.098, 22.259], [1.582, 6.297, 20.879], [5.762, 10.355, 24.659], [0.509, 5.056, 26.605], [7.508, 10.309, 26.62], [7.512, 5.057, 26.605], [2.26, 5.104, 24.649], [7.55, 4.011, 22.979], [3.381, 2.886, 16.741], [2.411, 10.433, 22.471], [7.508, 2.252, 26.661], [7.492, 6.516, 22.703], [7.508, 7.496, 26.664], [0.886, 2.395, 19.282], [5.759, 6.352, 26.235], [7.476, 7.981, 21.126], [4.008, 2.25, 26.663], [0.51, 8.944, 25.146], [0.357, 2.799, 21.106], [7.586, 2.829, 21.201], [2.261, 2.575, 24.848], [9.26, 7.829, 24.854], [7.51, 8.943, 25.144], [9.259, 10.356, 24.664], [5.739, 5.464, 22.524], [5.759, 7.829, 24.852], [2.259, 10.356, 24.661], [9.259, 6.35, 26.235], [9.258, 1.108, 26.244], [2.26, 6.351, 26.235], [0.134, 9.107, 22.905], [9.202, 5.398, 22.608], [0.51, 2.252, 26.66], [9.215, 0.186, 22.486], [5.759, 1.104, 26.242], [9.364, 7.049, 21.211], [4.111, 8.064, 21.211], [8.882, 4.108, 17.014], [3.934, 1.263, 22.543], [0.51, 3.914, 22.962], [6.734, 0.236, 18.352], [7.53, 1.336, 22.823], [9.259, 2.577, 24.85], [4.014, 10.308, 26.617], [3.401, 5.07, 18.754], [4.011, 5.055, 26.606], [4.021, 3.995, 23.022], [2.273, 8.422, 22.106], [7.785, 8.077, 19.126], [2.394, 3.315, 18.372], [9.261, 5.104, 24.648], [5.758, 2.576, 24.849], [7.508, 3.691, 25.131], [2.26, 7.83, 24.853], [2.355, 3.699, 21.046], [4.216, 2.844, 21.278], [2.26, 1.106, 26.243], [7.45, 9.236, 22.948], [0.51, 7.496, 26.664], [0.221, 0.686, 16.606], [1.331, 8.079, 15.329], [3.672, 6.592, 17.821], [3.873, 6.432, 22.49], [0.639, 8.819, 20.138], [5.716, 9.062, 15.56], [1.834, 0.629, 17.449], [2.995, 9.543, 15.132], [4.457, 10.138, 15.925], [0.225, 9.93, 15.308], [2.166, 7.928, 17.2], [5.079, 0.398, 19.36], [4.97, 1.346, 15.47], [3.11, 10.141, 20.396], [0.092, 6.379, 15.583], [1.67, 4.451, 14.531], [4.095, 9.961, 17.733], [7.832, 2.745, 17.27], [4.747, 3.991, 14.769], [8.523, 9.805, 18.793], [0.379, 2.255, 15.836], [3.548, 6.038, 16.088], [0.197, 4.557, 15.596], [3.391, 5.392, 14.131], [7.622, 2.778, 19.116], [1.948, 9.4, 18.7], [4.287, 1.51, 12.387], [3.915, 2.137, 19.372], [5.327, 6.922, 17.864], [9.438, 3.996, 14.479], [0.521, 6.454, 23.096], [7.816, 2.052, 15.569], [1.048, 4.36, 17.247], [9.268, 4.172, 21.012], [2.248, 7.063, 14.038], [5.885, 1.514, 20.955], [6.014, 3.227, 17.016], [5.794, 4.084, 21.066], [0.604, 7.676, 21.563], [3.276, 7.801, 19.353], [8.229, 2.286, 13.5], [9.121, 1.177, 17.547]]}, "run_times": ["melt and quench of 2 cells with the learned potential PET-MAD, 64 runs (186 atoms): 4,592 to 6,851 s each on 4 vCPUs (AMD EPYC).", "r²SCAN relaxation, 128 runs (186 atoms): 148 to 1,033 s each on 16 vCPUs (AMD EPYC, Intel Xeon).", "HSE06 single point, 4 runs (186 atoms): 611 to 1,264 s each on 16 vCPUs (AMD EPYC, Intel Xeon)."]}